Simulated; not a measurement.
{"formula": "Mg2ZnSe2S", "space_group": "Cmc2_1", "property": "electric field gradients and quadrupole couplings", "method": {"name": "r²SCAN", "program": "dft", "known_error": "In our tests on 74 crystals, 83 quadrupole couplings of various elements lay typically 10% from the measured ones, and within 25% four times in five, though small ones can be far off."}, "notes": ["The gradients are for atoms at rest. Vzz is the tensor's principal value of largest size. A coupling is the size of eQVzz/h, for the isotope's tabulated quadrupole moment Q (Stone, IAEA, INDC(NDS)-0833, 2021).", "The remaining notes are on the crystal's structure and ground state.", "The gap in r²SCAN is typically 20 to 30% too narrow, by our tests."], "caution": "Some of these results are doubtful; see the notes after them.", "values": {"sites": {"Mg": {"Vzz_1e21_V_per_m2": -0.39, "asymmetry": 0.52, "isotope": "25Mg", "quadrupole_coupling_size_MHz": 1.89, "highest_NQR_line_MHz": 0.542}, "Zn": {"Vzz_1e21_V_per_m2": -0.99, "asymmetry": 0.69, "Vzz_axis": "at 32° to its shortest bond (to S)", "isotope": "67Zn", "quadrupole_coupling_size_MHz": 2.93, "highest_NQR_line_MHz": 0.817}, "Se": {"Vzz_1e21_V_per_m2": 7.12, "asymmetry": 0.12}, "S": {"Vzz_1e21_V_per_m2": 3.69, "asymmetry": 0.88, "isotope": "33S", "quadrupole_coupling_size_MHz": 6.18, "highest_NQR_line_MHz": 3.47}}}, "structure": {"cell": {"a": 12.335, "b": 7.063, "c": 6.575}, "sites": [["Mg", "8b", 0.1598, 0.1744, 0], ["Zn", "4a", 0, 0.3483, 0.4813], ["Se", "8b", 0.1596, 0.1752, 0.6086], ["S", "4a", 0, 0.3472, 0.1233]], "relaxed_in": "r²SCAN", "starting_structure": "a calculated one from the Alexandria database"}, "ground_state": {"method": "r²SCAN", "program": "dft", "energy_above_hull_meV_per_atom": 30, "magnetic_order": "none"}, "notes_on_the_results": {"notes": ["Where the asymmetry is near 1, Vzz's sign and axis say little."]}, "run_times": {"this_property": ["r²SCAN single point with electric field gradients (12 atoms, 128 k-points): 20 s on 4 vCPUs (AMD EPYC)."]}}